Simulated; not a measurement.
{"material": "amorphous SiO₂/largely crystalline HfO₂ with an oxide layer of 50% Ge and 50% Nb", "family": "dipole layers between amorphous silica and largely crystalline hafnia", "design": {"dopant": "Nb", "codopant": "Ge", "share": 50}, "added_cations_1e14_per_cm2": {"Ge": 3.63, "Nb": 3.63}, "method": "Learned potentials made this structure. NEP89 quenched the two films, and PET-MAD relaxed them, and then, with every mass set to 25 u, melted the middle of the stack at 5000 K, held it at 3200 K for 4.5 ps, cooled it to 1400 K in 9 ps and then to 100 K, and relaxed it. r²SCAN at 500 eV (PAW, Γ point, dipole correction) then relaxed it for up to 12 steps, towards 0.12 eV/Å. Atoms tagged 0 stayed where the potentials put them, and those tagged 2 moved as one body. The undoped stacks' and crystalline oxides' values were calculated beforehand in the DFT code, with the same PAW files. A threshold shift is the vacuum step of a blank, which is the same stack with a layer of HfO₂, less this stack's.", "check_against_measurements": "This method missed its check: for six elements, differences between mean shifts were 0.32 V off, where 0.25 was allowed and predicting no change gives 0.44. That supports a large change's direction, and not its size. The other quantities are unchecked. No measured shift was compared for Ge. No measured shift was compared for Nb.", "limits": "There is no silicon channel, gate metal or fixed charge, and the layer was put at the interface by hand. The potentials have no explicit long-range electrostatics. PET-MAD's energies favour large dipoles more than r²SCAN's do, so it probably exaggerates differences between layers. The slab's free faces can set its gap. The melt's height is fixed by an assumed volume for each oxide, which the added thickness mostly repeats.", "note": "This is one small glass. Its step scatters from glass to glass by 0.6 to 1.2 V, depending on the layer, so only the mean of many is a prediction. A state's shares are as the DFT code divides it among the atoms, and another division would give other shares.", "zero_of_the_shifts": "The blank only adds HfO₂ to HfO₂, which should shift nothing, yet its vacuum step lies 0.26 ± 0.05 V from that of the stack with no layer, for an unknown cause. So the zero of these shifts is unsure by about that much, and those from the blank were mostly more negative than the measured ones. This layer's mean shift is negative from the blank and positive from the stack with no layer, so the calculation doesn't show which way it moves a threshold.", "threshold_shift_of_all_cells_V": {"mean": -0.135, "standard_error": 0.064, "cells": 125, "mean_from_the_stack_with_no_layer": 0.124}, "r2SCAN": {"vacuum_step_hafnia_less_silica_eV": -0.644, "slab_gap_eV": 2.944, "highest_filled_state_shares": {"O": 0.95, "Si": 0.0, "Hf": 0.03, "Nb": 0.01, "Ge": 0.0}, "lowest_empty_state_shares": {"O": 0.34, "Si": 0.02, "Hf": 0.0, "Nb": 0.63, "Ge": 0.0}, "threshold_shift_V": -0.324, "largest_force_left_eV_per_angstrom": 0.081, "dopants": {"Ge": {"effective_coordination_number": 4.05, "oxygen_bond_angstrom": 1.771, "share_of_its_oxygens_on_Si": 0.2, "share_of_its_oxygens_on_Hf": 0.6}, "Nb": {"effective_coordination_number": 4.48, "oxygen_bond_angstrom": 1.915, "share_of_its_oxygens_on_Si": 0.22, "share_of_its_oxygens_on_Hf": 0.56}}, "Si_O_Si_bridges": 40, "oxygens_on_one_Si": 16, "O_O_bonds": 0}, "structure_from_the_learned_potentials": {"cell_angstrom": [10.5, 10.5, 30.0], "elements": "O O O Si O O Si O O Si Si Si O O Si Si O Si O Si O Si Si Si O O Si O Si O O O Si Si O O Si O O Si O O Si O O O O O O O O O O Si O Si Si O O Si O O O O O O O O Si O O O O Hf Hf O O O O O O O O Hf Hf O O Hf O O O Hf O O O O Hf Hf O O O O Hf O Hf O O O Hf O Hf Hf O O O O O Hf Hf Hf O O O Hf Hf O O Hf O Hf O O O Hf O Hf O O O O Hf O Hf O Nb O O O O O O O Nb O O Nb O O O O O O Ge O O O Ge Ge Nb Ge", "tags": "01101111001111000100001000001101110101111011110100001100111001111000101021211221222121121211111111222211122221221211122112212211122222112112221111111111111111111111111111", "positions_angstrom": [[9.99, 1.163, 5.598], [7.108, 0.859, 11.309], [4.874, 0.876, 13.237], [6.334, 0.602, 7.388], [8.704, 6.789, 11.724], [3.715, 8.901, 13.836], [8.512, 5.214, 12.057], [9.914, 7.965, 9.565], [8.33, 4.993, 8.09], [7.31, 4.896, 9.355], [0.031, 1.666, 9.463], [4.393, 8.67, 10.091], [8.398, 9.048, 16.475], [0.098, 2.863, 10.526], [10.016, 8.405, 7.979], [2.273, 7.023, 7.208], [2.165, 5.665, 6.31], [8.459, 7.559, 10.309], [5.89, 4.426, 8.674], [10.462, 2.546, 6.387], [2.137, 4.033, 8.379], [7.879, 7.685, 6.165], [5.217, 2.341, 13.853], [8.198, 4.75, 6.474], [9.816, 9.944, 7.478], [5.176, 10.099, 6.836], [4.969, 8.501, 7.058], [7.59, 0.715, 6.369], [7.989, 3.501, 14.297], [7.316, 6.569, 9.661], [8.616, 7.689, 7.602], [7.99, 3.719, 15.88], [0.629, 4.08, 11.427], [7.502, 10.155, 15.746], [2.608, 6.528, 8.733], [7.825, 4.35, 10.788], [9.007, 10.452, 6.153], [1.875, 3.606, 12.342], [3.289, 7.696, 10.942], [7.848, 0.094, 10.115], [1.957, 10.059, 11.852], [3.49, 7.952, 6.613], [3.504, 8.94, 15.513], [7.946, 9.061, 10.681], [9.264, 0.763, 9.828], [3.566, 4.484, 10.538], [8.546, 9.016, 5.401], [9.99, 4.674, 12.33], [6.987, 0.029, 8.753], [0.841, 7.789, 7.257], [8.214, 6.169, 5.631], [1.482, 3.083, 6.026], [4.754, 8.832, 20.502], [3.346, 3.336, 11.706], [6.249, 7.796, 6.32], [5.566, 3.624, 7.275], [2.426, 5.13, 9.54], [1.48, 7.205, 13.448], [1.345, 0.748, 9.593], [2.477, 4.132, 6.794], [10.492, 2.224, 7.97], [7.763, 4.872, 13.435], [3.284, 1.85, 11.037], [3.602, 10.056, 9.788], [4.374, 5.191, 16.227], [5.664, 2.043, 7.588], [4.088, 3.887, 6.647], [4.992, 8.235, 8.647], [2.556, 0.482, 10.598], [6.736, 4.058, 6.227], [1.108, 5.29, 10.45], [9.41, 3.754, 6.044], [3.495, 0.416, 22.585], [8.069, 0.475, 20.354], [2.082, 5.673, 23.07], [2.345, 1.904, 20.912], [2.311, 9.479, 20.939], [8.703, 2.174, 24.55], [8.705, 9.17, 24.551], [10.035, 5.646, 20.971], [0.967, 0.424, 22.785], [6.218, 3.925, 22.785], [0.645, 9.174, 24.597], [8.308, 2.566, 17.522], [9.999, 0.423, 24.177], [9.798, 6.73, 15.105], [8.419, 1.024, 15.738], [2.083, 9.173, 23.07], [7.507, 2.488, 20.934], [8.704, 5.675, 24.552], [0.927, 7.621, 19.803], [9.619, 3.775, 20.607], [9.977, 1.718, 20.687], [9.852, 9.597, 20.556], [7.173, 5.714, 20.892], [6.824, 2.526, 13.723], [3.111, 7.524, 20.397], [6.221, 10.17, 12.582], [8.746, 7.418, 22.593], [3.453, 9.171, 24.543], [8.747, 0.418, 22.594], [0.644, 2.174, 24.598], [9.506, 7.481, 20.555], [4.748, 6.368, 20.346], [1.778, 1.022, 16.892], [6.219, 0.426, 22.785], [3.494, 3.92, 22.587], [0.966, 3.923, 22.782], [4.746, 7.423, 24.172], [2.937, 4.851, 18.509], [7.335, 9.174, 23.078], [2.081, 2.174, 23.07], [1.052, 10.135, 18.294], [5.892, 2.173, 24.598], [2.341, 5.614, 20.996], [4.685, 8.008, 16.001], [8.51, 0.873, 18.532], [4.746, 0.422, 24.17], [9.999, 3.922, 24.176], [8.782, 7.222, 16.824], [10.437, 2.263, 16.846], [0.968, 7.422, 22.784], [6.22, 7.425, 22.787], [6.368, 3.975, 19.818], [4.746, 3.923, 24.171], [5.893, 5.673, 24.599], [4.536, 3.27, 20.091], [4.949, 1.473, 17.156], [0.927, 3.608, 19.656], [7.333, 2.174, 23.077], [3.452, 2.171, 24.541], [3.453, 5.674, 24.542], [0.646, 5.672, 24.597], [9.999, 7.422, 24.176], [2.024, 8.294, 15.748], [4.232, 0.316, 20.43], [3.496, 7.419, 22.586], [8.494, 3.926, 18.958], [8.501, 7.223, 18.875], [8.744, 3.922, 22.594], [7.334, 5.674, 23.079], [5.893, 9.175, 24.598], [0.842, 0.359, 20.342], [4.865, 2.401, 15.403], [6.27, 7.406, 19.997], [0.893, 0.648, 15.093], [7.43, 8.839, 20.88], [7.087, 6.455, 16.036], [6.197, 0.096, 16.582], [5.398, 8.894, 11.319], [1.652, 5.268, 15.78], [4.445, 3.414, 12.876], [5.537, 6.52, 16.964], [3.369, 10.455, 16.093], [9.449, 2.742, 13.959], [2.519, 8.375, 12.525], [6.109, 5.446, 18.443], [0.349, 7.324, 17.218], [6.056, 0.574, 19.967], [7.192, 9.715, 14.223], [3.042, 7.957, 18.389], [2.783, 2.744, 16.849], [0.998, 6.861, 15.354], [5.978, 7.967, 18.264], [6.302, 2.682, 18.037], [3.556, 0.819, 18.573], [9.999, 1.669, 15.207], [1.356, 8.308, 18.234], [2.684, 3.93, 20.179], [2.869, 4.516, 16.792]]}, "structure_after_r2SCAN": {"cell_angstrom": [10.5, 10.5, 30.0], "elements": "O O O Si O O Si O O Si Si Si O O Si Si O Si O Si O Si Si Si O O Si O Si O O O Si Si O O Si O O Si O O Si O O O O O O O O O O Si O Si Si O O Si O O O O O O O O Si O O O O Hf Hf O O O O O O O O Hf Hf O O Hf O O O Hf O O O O Hf Hf O O O O Hf O Hf O O O Hf O Hf Hf O O O O O Hf Hf Hf O O O Hf Hf O O Hf O Hf O O O Hf O Hf O O O O Hf O Hf O Nb O O O O O O O Nb O O Nb O O O O O O Ge O O O Ge Ge Nb Ge", "tags": "01101111001111000100001000001101110101111011110100001100111001111000101021211221222121121211111111222211122221221211122112212211122222112112221111111111111111111111111111", "positions_angstrom": [[9.99, 1.163, 5.598], [7.106, 0.832, 11.307], [4.74, 0.847, 13.156], [6.334, 0.602, 7.388], [8.704, 6.739, 11.707], [3.521, 8.917, 13.749], [8.494, 5.167, 12.047], [9.928, 7.934, 9.557], [8.33, 4.993, 8.09], [7.31, 4.896, 9.355], [0.05, 1.629, 9.448], [4.397, 8.668, 10.1], [8.146, 8.975, 16.484], [0.153, 2.795, 10.541], [10.016, 8.405, 7.979], [2.273, 7.023, 7.208], [2.165, 5.665, 6.31], [8.467, 7.532, 10.306], [5.89, 4.426, 8.674], [10.462, 2.546, 6.387], [2.137, 4.033, 8.379], [7.879, 7.685, 6.165], [5.103, 2.289, 13.818], [8.198, 4.75, 6.474], [9.816, 9.944, 7.478], [5.176, 10.099, 6.836], [4.969, 8.501, 7.058], [7.59, 0.715, 6.369], [7.878, 3.416, 14.24], [7.307, 6.561, 9.657], [8.616, 7.689, 7.602], [7.851, 3.668, 15.817], [0.62, 4.053, 11.426], [7.308, 10.103, 15.726], [2.608, 6.528, 8.733], [7.835, 4.315, 10.758], [9.007, 10.452, 6.153], [1.878, 3.641, 12.346], [3.254, 7.729, 10.912], [7.854, 0.073, 10.116], [1.872, 10.105, 11.771], [3.49, 7.952, 6.613], [3.259, 8.929, 15.419], [7.973, 9.038, 10.651], [9.273, 0.743, 9.823], [3.55, 4.531, 10.535], [8.546, 9.016, 5.401], [9.961, 4.606, 12.33], [6.987, 0.029, 8.753], [0.841, 7.789, 7.257], [8.214, 6.169, 5.631], [1.482, 3.083, 6.026], [4.344, 8.786, 20.424], [3.327, 3.36, 11.675], [6.249, 7.796, 6.32], [5.566, 3.624, 7.275], [2.398, 5.136, 9.539], [1.276, 7.224, 13.327], [1.372, 0.709, 9.483], [2.477, 4.132, 6.794], [10.492, 2.224, 7.97], [7.678, 4.783, 13.37], [3.226, 1.898, 10.965], [3.669, 10.095, 9.818], [4.113, 5.147, 16.17], [5.664, 2.043, 7.588], [4.088, 3.887, 6.647], [4.992, 8.235, 8.647], [2.548, 0.499, 10.551], [6.736, 4.058, 6.227], [1.058, 5.263, 10.423], [9.41, 3.754, 6.044], [3.06, 0.363, 22.468], [7.641, 0.408, 20.252], [1.647, 5.62, 22.953], [1.983, 1.858, 20.786], [1.886, 9.436, 20.827], [8.268, 2.121, 24.433], [8.27, 9.117, 24.434], [9.689, 5.615, 20.936], [0.532, 0.37, 22.668], [5.783, 3.871, 22.668], [0.21, 9.121, 24.48], [8.097, 2.513, 17.46], [9.564, 0.369, 24.06], [9.557, 6.71, 14.954], [8.253, 0.946, 15.704], [1.648, 9.12, 22.954], [7.057, 2.398, 20.827], [8.269, 5.621, 24.435], [0.536, 7.572, 19.684], [9.302, 3.746, 20.551], [9.588, 1.696, 20.66], [9.444, 9.544, 20.463], [6.803, 5.656, 20.79], [6.717, 2.414, 13.702], [2.713, 7.471, 20.294], [6.142, 10.175, 12.556], [8.311, 7.364, 22.476], [3.018, 9.118, 24.426], [8.312, 0.365, 22.477], [0.21, 2.121, 24.481], [9.127, 7.418, 20.45], [4.343, 6.315, 20.236], [1.58, 0.987, 16.875], [5.784, 0.372, 22.668], [3.059, 3.867, 22.47], [0.531, 3.87, 22.665], [4.312, 7.37, 24.055], [2.535, 4.854, 18.402], [6.9, 9.121, 22.961], [1.646, 2.121, 22.953], [0.7, 10.104, 18.21], [5.458, 2.12, 24.481], [1.945, 5.57, 20.888], [4.426, 7.964, 15.89], [8.213, 0.816, 18.476], [4.311, 0.369, 24.054], [9.564, 3.869, 24.059], [8.533, 7.131, 16.702], [10.234, 2.195, 16.821], [0.533, 7.369, 22.667], [5.785, 7.371, 22.67], [6.036, 3.914, 19.68], [4.312, 3.87, 24.054], [5.458, 5.619, 24.482], [4.171, 3.254, 19.897], [4.712, 1.417, 17.106], [0.574, 3.561, 19.542], [6.898, 2.121, 22.96], [3.017, 2.118, 24.424], [3.018, 5.621, 24.425], [0.211, 5.619, 24.48], [9.564, 7.369, 24.059], [1.774, 8.3, 15.627], [3.816, 0.244, 20.319], [3.061, 7.366, 22.468], [8.198, 3.872, 18.898], [8.219, 7.111, 18.737], [8.309, 3.868, 22.477], [6.899, 5.621, 22.962], [5.458, 9.122, 24.481], [0.41, 0.316, 20.26], [4.701, 2.353, 15.352], [5.869, 7.328, 19.886], [0.717, 0.559, 15.049], [7.021, 8.778, 20.749], [6.828, 6.388, 15.924], [5.986, 0.076, 16.509], [5.439, 8.838, 11.298], [1.429, 5.266, 15.614], [4.437, 3.412, 12.828], [5.274, 6.494, 16.846], [3.171, 10.434, 16.011], [9.319, 2.643, 13.914], [2.348, 8.387, 12.434], [5.812, 5.469, 18.382], [0.094, 7.285, 17.074], [5.626, 0.521, 19.76], [7.04, 9.645, 14.198], [2.696, 7.972, 18.303], [2.562, 2.728, 16.735], [0.757, 6.864, 15.222], [5.625, 7.948, 18.168], [6.065, 2.666, 17.924], [3.18, 0.79, 18.444], [9.835, 1.575, 15.179], [1.008, 8.296, 18.144], [2.327, 3.894, 20.076], [2.578, 4.497, 16.694]]}, "run_times": ["melt and quench of 2 cells with the learned potential PET-MAD, 64 runs (170 atoms): 2,487 to 5,472 s each on 4 vCPUs (AMD EPYC, Intel Xeon).", "r²SCAN relaxation, 128 runs (170 atoms): 121 to 1,749 s each on 16 vCPUs (AMD EPYC, Intel Xeon).", "HSE06 single point, 4 runs (170 atoms): 461 to 986 s each on 16 vCPUs (AMD EPYC, Intel Xeon)."]}